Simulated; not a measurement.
{"material": "amorphous SiO₂/largely crystalline HfO₂ with an oxide layer of Ta, at 10.9×10¹⁴ cations/cm²", "family": "thinner and thicker dipole layers between amorphous silica and largely crystalline hafnia", "design": {"dopant": "Ta", "codopant": null, "share": 50, "cations": 12}, "added_cations_1e14_per_cm2": {"Ta": 10.88}, "method": "Learned potentials made this structure. NEP89 quenched the two films, and PET-MAD relaxed them, and then, with every mass set to 25 u, melted the middle of the stack at 5000 K, held it at 3200 K for 4.5 ps, cooled it to 1400 K in 9 ps and then to 100 K, and relaxed it. r²SCAN at 500 eV (PAW, Γ point, dipole correction) then relaxed it for up to 12 steps, towards 0.12 eV/Å. Atoms tagged 0 stayed where the potentials put them, and those tagged 2 moved as one body. The undoped stacks' and crystalline oxides' values were calculated beforehand in the DFT code, with the same PAW files. A threshold shift is the vacuum step of a blank, which is the same stack with a layer of HfO₂, less this stack's. The blank's layer has as many cations as this one. What HSE06 adds to the blank is taken from a blank with eight. No cell was tested for whether bonds still join the silica to the hafnia.", "check_against_measurements": "At this dose the method failed its check. With La, Al and Y, mean shifts from the blank were 0.37 V off, where predicting no shift gives 0.29, though the three came out in the measured order. From the stack with no layer, which wasn't the check's zero, they were 0.20 V off. The measured values were interpolated or scaled from other doses, and the other elements and quantities are unchecked at this one. Measured with Ta alone, in other stacks: about +0.1 V from a cap of unknown dose (Sato et al., VLSI Symposium 2008).", "limits": "There is no silicon channel, gate metal or fixed charge, and the layer was put at the interface by hand. The potentials have no explicit long-range electrostatics. PET-MAD's energies favour large dipoles more than r²SCAN's do, so it probably exaggerates differences between layers. The slab's free faces can set its gap. The melt's height is fixed by an assumed volume for each oxide, which the added thickness mostly repeats.", "note": "This is one small glass. Its step scatters from glass to glass by 0.6 to 1.2 V, depending on the layer, so only the mean of many is a prediction. A state's shares are as the DFT code divides it among the atoms, and another division would give other shares.", "zero_of_the_shifts": "The blank only adds HfO₂ to HfO₂, which should shift nothing, yet its vacuum step lies 0.41 ± 0.05 V from that of the stack with no layer, for an unknown cause. So the zero of these shifts is unsure by about that much, and those from the blank were mostly more negative than the measured ones. This layer's mean shift is negative from the blank and positive from the stack with no layer, so the calculation doesn't show which way it moves a threshold.", "threshold_shift_of_all_cells_V": {"mean": -0.365, "standard_error": 0.061, "cells": 128, "mean_from_the_stack_with_no_layer": 0.045}, "r2SCAN": {"vacuum_step_hafnia_less_silica_eV": -1.369, "slab_gap_eV": 3.751, "highest_filled_state_shares": {"O": 0.95, "Si": 0.0, "Hf": 0.04, "Ta": 0.0}, "lowest_empty_state_shares": {"O": 0.35, "Si": 0.0, "Hf": 0.05, "Ta": 0.59}, "threshold_shift_V": 0.016, "largest_force_left_eV_per_angstrom": 0.08, "dopants": {"Ta": {"effective_coordination_number": 5.23, "oxygen_bond_angstrom": 1.952, "share_of_its_oxygens_on_Si": 0.22, "share_of_its_oxygens_on_Hf": 0.44}}, "Si_O_Si_bridges": 43, "oxygens_on_one_Si": 10, "O_O_bonds": 0}, "structure_from_the_learned_potentials": {"cell_angstrom": [10.5, 10.5, 32.0], "elements": "O O O O Si Si O Si Si Si Si O O Si O O O O Si O O O Si O O O Si Si O Si Si Si Si O O O O Si O O O Si O Si O O O O Si O O O O O O Si Si O Si O O O O O Si O O O O Si O O Hf O O O O O O O O O O O O O O Hf O Hf O Hf O O Hf O O O O O Hf Hf O Hf O O O O O Hf O Hf Hf Hf O Hf O Hf O Hf O O O O O O Hf Hf Hf O Hf O O O Hf Hf Hf O O O O Hf Hf O O O O O Ta O O O O O O Ta O Ta O O Ta Ta O Ta O O O O Ta O O O O Ta O O Ta Ta O O O O Ta O Ta O", "tags": "111001101011111101001001001001000101011101111011100000110100111010100101112111121122211222112212121121212222222112221212121211122212112121121112111111111111111111111111111111111111111111", "positions_angstrom": [[2.971, 5.532, 11.62], [0.095, 9.539, 9.864], [0.954, 6.67, 13.127], [1.158, 9.436, 7.548], [10.282, 9.322, 8.355], [7.978, 8.946, 12.1], [5.431, 1.292, 12.949], [3.871, 9.848, 6.863], [2.468, 6.104, 13.075], [7.702, 5.45, 6.814], [4.066, 0.091, 9.82], [4.698, 3.544, 11.737], [0.585, 6.674, 10.646], [9.166, 10.218, 15.769], [5.287, 6.492, 11.348], [0.86, 3.958, 11.124], [6.388, 6.367, 6.615], [0.727, 9.138, 12.136], [8.786, 3.986, 9.207], [4.925, 8.612, 6.693], [10.201, 4.792, 9.065], [4.45, 1.598, 9.184], [5.206, 7.167, 7.376], [9.011, 3.374, 15.327], [5.641, 7.363, 8.941], [8.546, 9.056, 5.775], [5.871, 0.055, 13.921], [4.771, 2.083, 7.671], [7.656, 3.997, 6.08], [0.954, 5.175, 9.987], [1.164, 9.407, 5.937], [3.706, 4.853, 8.271], [9.131, 0.048, 6.178], [4.711, 4.794, 9.531], [3.899, 6.18, 7.335], [8.804, 3.288, 10.663], [9.299, 10.493, 7.807], [10.21, 2.852, 11.44], [7.127, 8.306, 10.896], [4.586, 9.658, 14.307], [9.624, 7.906, 7.894], [10.404, 10.276, 11.272], [3.443, 7.323, 13.479], [9.788, 2.28, 14.449], [4.802, 9.28, 10.525], [0.422, 7.996, 5.529], [3.528, 0.861, 11.183], [5.87, 7.26, 14.823], [4.463, 5.065, 11.108], [3.931, 3.467, 7.439], [6.352, 2.299, 7.539], [4.395, 0.877, 6.628], [0.125, 0.099, 5.471], [2.744, 9.601, 5.678], [0.807, 2.217, 14.994], [4.177, 2.013, 12.182], [9.46, 7.758, 6.258], [8.838, 10.253, 11.658], [7.792, 2.586, 6.885], [8.871, 6.288, 6.038], [6.946, 9.56, 13.19], [9.773, 2.878, 12.974], [9.099, 7.752, 12.375], [8.246, 1.367, 5.896], [5.65, 7.852, 10.462], [8.867, 2.793, 8.096], [2.93, 2.299, 13.175], [2.251, 5.004, 8.97], [7.91, 5.144, 8.42], [0.193, 7.561, 12.01], [3.472, 9.816, 8.451], [0.299, 1.344, 11.16], [1.966, 2.442, 21.218], [5.487, 8.539, 20.527], [1.469, 9.46, 26.526], [2.897, 6.611, 15.885], [8.551, 0.626, 20.887], [8.837, 3.523, 20.703], [8.617, 8.364, 20.665], [6.712, 5.962, 26.529], [3.161, 9.382, 22.772], [0.581, 5.987, 22.498], [1.784, 7.71, 24.709], [9.527, 9.465, 26.476], [9.523, 5.97, 26.484], [8.431, 9.445, 22.915], [0.461, 2.41, 22.716], [5.564, 0.713, 26.098], [4.314, 4.22, 24.516], [8.156, 5.966, 25.007], [5.73, 9.436, 22.851], [4.602, 7.696, 22.407], [4.314, 0.713, 24.511], [7.039, 4.215, 24.713], [9.742, 7.737, 19.012], [7.038, 0.714, 24.713], [5.678, 6.041, 22.394], [4.27, 5.972, 26.474], [3.138, 6.028, 22.864], [1.257, 5.469, 19.198], [5.568, 4.214, 26.101], [4.552, 0.739, 22.441], [7.038, 7.714, 24.715], [4.68, 4.353, 22.392], [1.787, 0.713, 24.709], [9.566, 0.714, 24.523], [9.526, 2.464, 26.478], [6.713, 9.464, 26.529], [1.784, 4.216, 24.703], [2.902, 9.462, 24.993], [4.271, 9.465, 26.466], [9.899, 0.708, 22.465], [1.986, 9.436, 21.062], [0.321, 0.712, 26.104], [9.565, 4.216, 24.524], [5.563, 7.713, 26.101], [7.55, 1.643, 18.935], [0.322, 4.213, 26.105], [8.594, 5.953, 22.848], [0.319, 7.711, 26.107], [5.639, 6.37, 19.312], [1.468, 5.959, 26.527], [0.532, 0.881, 20.602], [1.468, 2.466, 26.52], [2.951, 9.084, 16.25], [3.202, 2.463, 22.853], [7.142, 2.381, 21.136], [2.904, 5.964, 24.996], [8.154, 9.464, 25.005], [4.271, 2.465, 26.465], [9.712, 4.197, 22.452], [6.712, 2.464, 26.525], [5.988, 0.698, 20.948], [4.575, 3.94, 18.05], [8.156, 2.464, 25.003], [9.698, 7.666, 22.318], [2.903, 2.465, 24.991], [5.693, 2.557, 22.591], [8.369, 2.442, 22.869], [9.566, 7.711, 24.523], [0.704, 7.715, 20.672], [4.422, 7.984, 18.884], [7.062, 9.529, 21.336], [4.313, 7.712, 24.513], [2.082, 0.955, 17.339], [8.171, 8.98, 15.506], [3.847, 2.366, 15.702], [0.799, 7.586, 17.56], [1.879, 5.934, 17.304], [3.164, 7.512, 20.871], [2.513, 4.836, 14.072], [6.027, 3.917, 20.451], [9.14, 0.806, 14.552], [8.089, 4.376, 18.465], [6.869, 3.157, 16.666], [3.349, 2.465, 17.692], [8.483, 6.239, 15.468], [4.156, 7.978, 15.112], [10.32, 9.787, 18.682], [6.426, 0.642, 15.367], [6.099, 4.762, 18.689], [6.672, 1.428, 17.108], [4.97, 1.282, 17.88], [1.925, 5.93, 21.152], [8.115, 7.768, 17.912], [2.191, 3.992, 16.745], [10.218, 2.513, 18.558], [3.103, 0.688, 21.029], [7.18, 7.511, 16.256], [3.278, 6.464, 18.364], [10.154, 5.077, 17.326], [8.58, 0.51, 17.123], [9.343, 6.018, 20.009], [2.444, 3.115, 14.802], [0.186, 9.807, 16.027], [0.462, 9.474, 22.465], [8.392, 4.69, 16.506], [9.448, 0.952, 19.106], [6.642, 5.647, 16.932], [2.662, 9.247, 19.007], [5.387, 8.218, 17.089], [2.473, 2.649, 19.274], [9.989, 4.432, 19.268], [0.661, 4.117, 20.935], [1.611, 9.656, 17.332], [3.155, 4.402, 21.033]]}, "structure_after_r2SCAN": {"cell_angstrom": [10.5, 10.5, 32.0], "elements": "O O O O Si Si O Si Si Si Si O O Si O O O O Si O O O Si O O O Si Si O Si Si Si Si O O O O Si O O O Si O Si O O O O Si O O O O O O Si Si O Si O O O O O Si O O O O Si O O Hf O O O O O O O O O O O O O O Hf O Hf O Hf O O Hf O O O O O Hf Hf O Hf O O O O O Hf O Hf Hf Hf O Hf O Hf O Hf O O O O O O Hf Hf Hf O Hf O O O Hf Hf Hf O O O O Hf Hf O O O O O Ta O O O O O O Ta O Ta O O Ta Ta O Ta O O O O Ta O O O O Ta O O Ta Ta O O O O Ta O Ta O", "tags": "111001101011111101001001001001000101011101111011100000110100111010100101112111121122211222112212121121212222222112221212121211122212112121121112111111111111111111111111111111111111111111", "positions_angstrom": [[3.11, 5.436, 11.751], [0.078, 9.499, 9.872], [1.122, 6.692, 13.169], [1.158, 9.436, 7.548], [10.282, 9.322, 8.355], [8.074, 8.889, 12.162], [5.614, 1.227, 13.054], [3.871, 9.848, 6.863], [2.608, 6.048, 13.187], [7.702, 5.45, 6.814], [4.124, 0.08, 9.826], [4.92, 3.497, 11.743], [0.68, 6.638, 10.691], [9.403, 10.134, 15.935], [5.385, 6.454, 11.338], [0.88, 3.93, 11.136], [6.388, 6.367, 6.615], [0.83, 9.123, 12.12], [8.786, 3.986, 9.207], [4.925, 8.612, 6.693], [10.196, 4.8, 9.09], [4.45, 1.598, 9.184], [5.206, 7.167, 7.376], [9.253, 3.316, 15.43], [5.641, 7.363, 8.941], [8.546, 9.056, 5.775], [6.049, 0.0, 14.056], [4.771, 2.083, 7.671], [7.656, 3.997, 6.08], [0.968, 5.148, 9.999], [1.164, 9.407, 5.937], [3.706, 4.853, 8.271], [9.131, 0.048, 6.178], [4.703, 4.772, 9.541], [3.899, 6.18, 7.335], [8.839, 3.269, 10.669], [9.299, 10.493, 7.807], [10.238, 2.813, 11.456], [7.189, 8.287, 10.954], [4.779, 9.582, 14.461], [9.624, 7.906, 7.894], [10.462, 10.243, 11.279], [3.636, 7.213, 13.636], [9.969, 2.206, 14.514], [4.872, 9.262, 10.5], [0.422, 7.996, 5.529], [3.716, 0.844, 11.251], [6.088, 7.173, 15.028], [4.574, 5.014, 11.137], [3.931, 3.467, 7.439], [6.352, 2.299, 7.539], [4.395, 0.877, 6.628], [0.125, 0.099, 5.471], [2.744, 9.601, 5.678], [1.011, 2.146, 15.007], [4.396, 1.976, 12.245], [9.46, 7.758, 6.258], [8.914, 10.21, 11.726], [7.792, 2.586, 6.885], [8.871, 6.288, 6.038], [7.1, 9.482, 13.316], [9.848, 2.755, 13.014], [9.216, 7.708, 12.413], [8.246, 1.367, 5.896], [5.72, 7.833, 10.467], [8.867, 2.793, 8.096], [3.179, 2.33, 13.253], [2.251, 5.004, 8.97], [7.91, 5.144, 8.42], [0.316, 7.536, 12.047], [3.472, 9.816, 8.451], [0.342, 1.315, 11.134], [2.233, 2.321, 21.406], [5.742, 8.421, 20.739], [1.751, 9.328, 26.742], [3.147, 6.506, 16.069], [8.8, 0.507, 21.081], [9.089, 3.412, 20.908], [8.886, 8.25, 20.878], [6.993, 5.83, 26.745], [3.433, 9.241, 22.976], [0.842, 5.855, 22.707], [2.065, 7.578, 24.926], [9.808, 9.333, 26.693], [9.805, 5.837, 26.7], [8.703, 9.32, 23.126], [0.742, 2.293, 22.92], [5.846, 0.58, 26.314], [4.596, 4.088, 24.732], [8.438, 5.834, 25.223], [6.005, 9.299, 23.078], [4.869, 7.565, 22.618], [4.595, 0.58, 24.728], [7.321, 4.082, 24.93], [9.994, 7.645, 19.219], [7.32, 0.582, 24.929], [5.927, 5.901, 22.609], [4.551, 5.84, 26.691], [3.393, 5.906, 23.07], [1.527, 5.337, 19.394], [5.849, 4.082, 26.317], [4.813, 0.611, 22.659], [7.319, 7.582, 24.932], [4.932, 4.213, 22.607], [2.068, 0.58, 24.925], [9.848, 0.582, 24.739], [9.807, 2.332, 26.694], [6.994, 9.332, 26.745], [2.066, 4.084, 24.92], [3.183, 9.33, 25.209], [4.552, 9.333, 26.682], [10.161, 0.598, 22.666], [2.25, 9.301, 21.271], [0.603, 0.58, 26.32], [9.847, 4.084, 24.74], [5.845, 7.581, 26.318], [7.769, 1.5, 19.119], [0.604, 4.081, 26.321], [8.869, 5.83, 23.054], [0.601, 7.579, 26.324], [5.885, 6.252, 19.522], [1.75, 5.827, 26.744], [0.773, 0.788, 20.8], [1.75, 2.334, 26.737], [3.206, 8.975, 16.455], [3.479, 2.338, 23.058], [7.395, 2.263, 21.344], [3.186, 5.832, 25.212], [8.436, 9.332, 25.222], [4.553, 2.333, 26.682], [9.972, 4.067, 22.663], [6.994, 2.332, 26.741], [6.249, 0.574, 21.183], [4.833, 3.846, 18.214], [8.438, 2.332, 25.22], [9.963, 7.549, 22.532], [3.185, 2.333, 25.207], [5.968, 2.435, 22.811], [8.646, 2.307, 23.075], [9.848, 7.579, 24.739], [0.955, 7.582, 20.887], [4.678, 7.868, 19.086], [7.318, 9.402, 21.553], [4.595, 7.58, 24.73], [2.326, 0.848, 17.52], [8.39, 8.901, 15.68], [4.022, 2.267, 15.822], [1.06, 7.476, 17.764], [2.135, 5.837, 17.496], [3.424, 7.379, 21.066], [2.566, 4.803, 14.219], [6.272, 3.788, 20.647], [9.364, 0.719, 14.711], [8.341, 4.243, 18.647], [7.134, 3.053, 16.836], [3.57, 2.389, 17.829], [8.721, 6.159, 15.677], [4.371, 7.884, 15.253], [10.574, 9.685, 18.884], [6.635, 0.591, 15.487], [6.349, 4.647, 18.891], [6.908, 1.323, 17.259], [5.194, 1.208, 18.006], [2.182, 5.801, 21.363], [8.377, 7.714, 18.107], [2.422, 3.887, 16.903], [10.451, 2.401, 18.744], [3.354, 0.558, 21.252], [7.417, 7.426, 16.464], [3.547, 6.352, 18.541], [10.399, 4.958, 17.518], [8.822, 0.422, 17.289], [9.588, 5.908, 20.17], [2.642, 3.05, 14.903], [0.42, 9.708, 16.216], [0.732, 9.365, 22.661], [8.649, 4.582, 16.684], [9.678, 0.846, 19.292], [6.909, 5.562, 17.151], [2.895, 9.123, 19.205], [5.658, 8.131, 17.313], [2.747, 2.526, 19.45], [10.243, 4.318, 19.47], [0.91, 4.004, 21.135], [1.855, 9.552, 17.523], [3.401, 4.257, 21.25]]}, "run_times": ["melt and quench of 2 cells with the learned potential PET-MAD, 64 runs (186 atoms): 2,757 to 5,511 s each on 4 vCPUs (AMD EPYC, Intel Xeon).", "r²SCAN relaxation, 128 runs (186 atoms): 140 to 1,916 s each on 16 vCPUs (AMD EPYC, Intel Xeon).", "HSE06 single point, 4 runs (186 atoms): 699 to 1,373 s each on 16 vCPUs (AMD EPYC, Intel Xeon)."]}